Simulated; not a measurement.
{"formula": "Ba2(CO3)F2", "space_group": "Pbcn", "property": "refractive index and optical absorption", "method": {"name": "r²SCAN by independent particles, moved to HSE06's gap, without excitons, local fields, phonons or spin–orbit coupling", "program": "dft", "known_error": "In our tests on 54 crystals with direct gaps over 1.2 eV, it missed the refractive index measured below the gap by 3% on average, while Abbe numbers were about a quarter too high, and absorption near the edge was often only half the measured."}, "notes": ["The onsets share the error of HSE06's gap. In our tests on 19 crystals other than halides to which it gave over 6 eV, HSE06 missed the measured gap, mostly an edge of absorption, by 0.65 eV on average, and was usually too narrow.", "The remaining notes are on the crystal's structure and ground state.", "The gap in r²SCAN is typically 20 to 30% too narrow, by our tests."], "values": {"refractive_index_at_long_wavelengths": 1.62, "electronic_permittivity": 2.62, "refractive_index_at_589_nm": 1.63, "refractive_index_at_589_nm_by_polarisation": {"along a": 1.66, "along b": 1.66, "along c": 1.58}, "birefringence_at_long_wavelengths": 0.082, "birefringence_at_589_nm": 0.086, "abbe_number": 70, "onset_of_direct_absorption_at_1_per_μm_eV": 7.13, "onset_above_band_gap_eV": 0.28, "onset_of_direct_absorption_at_10_per_μm_eV": 8.28, "direct_absorption_at_589_nm_per_μm": 0, "efficiency_of_an_ideal_solar_cell_0.5_μm_thick_by_direct_absorption_percent": 0.0}, "structure": {"cell": {"a": 8.36, "b": 8.653, "c": 7.101}, "sites": [["Ba", "8d", 0.1874, 0.1613, 0.0359], ["C", "4c", 0, 0.5152, 0.25], ["O", "4c", 0, 0.6652, 0.25], ["O", "8d", 0.1283, 0.4412, 0.2067], ["F", "8d", 0.1186, 0.1185, 0.4063]], "relaxed_in": "r²SCAN", "starting_structure": "a guess, made by putting other elements into another crystal's structure, and relaxing or resizing it with learned potentials"}, "ground_state": {"method": "r²SCAN", "program": "dft", "energy_above_hull_meV_per_atom": 9, "magnetic_order": "none"}, "notes_on_the_results": {"notes": ["Every transition is moved up by 1.23 eV, which makes the least direct gap 6.85 eV, as in HSE06. That is also its band gap.", "The transition across r²SCAN's least direct gap, at Γ, is forbidden or nearly so: its Kane energy 2|p|²/m is under 0.01 eV. The first transition at that point whose mean Kane energy is 1 eV or more lies 1.55 eV higher.", "Some polarisation reaches 1 per μm at 7.10 eV, and at 7.43 eV all of them do, a spread of 0.33 eV. By axis, it is first reached at 7.10 eV along a, 7.22 eV along b and 7.43 eV along c.", "Up to 14 eV, the mean ε₂, smoothed by 0.1 eV, has peaks of 0.33 at 7.4 eV, 3.2 at 9.1 eV and 2.9 at 11.9 eV."]}, "run_times": {"this_property": ["HSE06 single point with band energies (32 atoms, 3×3×3 k-mesh, bands at 7 k-points): 39 s on 16 vCPUs (AMD EPYC).", "r²SCAN single point with independent-particle optics (32 atoms, 36 k-points, 18-point k-mesh for the optics, 265 bands, k·p interpolation between the k-points): 1.9 min on 4 vCPUs (AMD EPYC).", "r²SCAN single point with independent-particle optics (32 atoms, 36 k-points, 1 k-point for the optics, 111 empty bands): 55 s on 4 vCPUs (AMD EPYC).", "Together these used 22 vCPU-minutes."]}}